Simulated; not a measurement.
{"formula": "Zr2TiPd4As4", "space_group": "Pm", "property": "Bader charges", "method": {"name": "r²SCAN, with Bader's analysis of the density", "program": "our DFT code", "known_error": "In our tests on over 100 crystals, our DFT code's and VASP's mean charges of an element differed by 0.01 e in the median, and by about 0.3 e at most, in perchlorates, where our DFT code's match a calculation with all the electrons."}, "notes": ["Sites are numbered by element in the order of the structure's list, and are given only where an element's atoms differ by 0.05 e or more.", "A Bader charge is not an oxidation state: in a salt it's usually smaller, and in an alloy it also counts how the atoms share the space.", "Our own script averages the atoms' charges, and gives any maximum of the density on a bond between two like atoms of a non-metal or metalloid to those atoms.", "Electrons between the atoms, as in an electride, count as an atom's unless the density has a maximum there."], "structure": {"cell": {"a": 6.513, "b": 3.885, "c": 7.672, "beta": 90.69}, "sites": [["Zr", "1a", 0, 0, 0], ["Zr", "1b", 0.0837, 0.5, 0.3805], ["Ti", "1a", 0.5043, 0, 0.8716], ["Pd", "1a", 0.3985, 0, 0.2584], ["Pd", "1a", 0.9065, 0, 0.6294], ["Pd", "1b", 0.1805, 0.5, 0.7498], ["Pd", "1b", 0.6886, 0.5, 0.1276], ["As", "1a", 0.3263, 0, 0.5758], ["As", "1a", 0.794, 0, 0.3164], ["As", "1b", 0.296, 0.5, 0.0606], ["As", "1b", 0.7615, 0.5, 0.8051]], "relaxed_in": "r²SCAN", "starting_structure": "a calculated one from the Open Quantum Materials Database"}, "values": {"mean_charges_e": {"Zr": 1.69, "Ti": 1.46, "Pd": -0.45, "As": -0.76}, "charges_of_unlike_sites_e": {"Zr1": 1.66, "Zr2": 1.73, "Pd1": -0.4, "Pd2": -0.4, "Pd3": -0.52, "Pd4": -0.5, "As1": -0.53, "As2": -0.74, "As3": -0.97, "As4": -0.78}, "mean_basin_volumes_Å3": {"Zr": 13.9, "Ti": 10.8, "Pd": 18.1, "As": 20.8}}, "ground_state": {"method": "r²SCAN", "program": "our DFT code", "energy_above_hull_meV_per_atom": 0, "magnetic_order": "none"}, "run_times": {"this_property": ["Our DFT code, r²SCAN single point with Bader charges (11 atoms, 448 k-points): 27 s on 16 vCPUs (AMD EPYC)."]}}